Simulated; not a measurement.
{"formula": "CoPSe", "space_group": "Pbca", "property": "point defect", "of": {"defect": "interstitial H"}, "method": {"name": "HSE06 supercell at one k-point, with the atoms held where r²SCAN left them after a search in PBEsol, and corrected for its size", "program": "VASP 6.6.1, with our DFT code for the band gap and the permittivities, our DFT code for the step to the valence-band top, and pydefect 0.10.1 for the correction", "known_error": "Hydrogen's levels were 0.09 eV from measured ones on average in eight semiconductors. Any check of this hybrid's levels against measurement, here or in the notes, used r²SCAN's step from the supercell's highest filled level to the valence-band top. None was repeated with the hybrid's own step, which is used here. That step is calculated in our DFT code, and is taken to be the same in VASP."}, "notes": ["Charges from +1 to −1 were calculated, in a supercell of 96 atoms whose images lie 11.3 Å apart. There, at one mean-value k-point, away from Γ, VASP relaxed twelve defect structures with PBEsol, and then, with r²SCAN, the best at each charge that the defect held. A relaxation stops, often at its first step in the second functional, once it is predicted to gain under 4 meV more in the first or 8 meV in the second, and that gain is counted. One that runs out of steps may have up to 50 meV left. The size correction (after Kumagai and Oba) uses a static permittivity of 22 to 23 by axis.", "Only its likeliest places were calculated, so a lower one may have been missed. Only the nearest neighbours are listed, so longer bonds may be left out.", "HSE06 may make the gap of a non-magnetic compound of Co far too wide, as it does pyrite's by over 1 eV, so levels may lie nearer one edge or both than is given."], "caution": "Some of these results are doubtful; see the notes after them.", "structure": {"cell": {"a": 5.577, "b": 5.659, "c": 11.191}, "sites": [["Co", "8c", 0.0135, 0.1787, 0.1198], ["P", "8c", 0.1264, 0.6807, 0.5648], ["Se", "8c", 0.1184, 0.0703, 0.3237]], "relaxed_in": "r²SCAN", "starting_structure": "a calculated one from the Materials Project"}, "values": {"host_band_gap_eV": 1.47, "stable_charges": [1, 0], "transition_levels": [{"charges": "+1/0", "above_valence_band_eV": 1.01, "below_conduction_band_eV": 0.46}]}, "ground_state": {"method": "r²SCAN", "program": "our DFT code", "energy_above_hull_meV_per_atom": 0, "magnetic_order": "none"}, "notes_on_the_results": {"notes": ["VASP then ran HSE06 on four of the defect's structures and on the perfect cell, with the atoms held. Those are the states that were stable in r²SCAN or might become so, and the hybrid hasn't tested any other charge. The valence-band top is the perfect cell's highest level, moved by HSE06's own step from its k-point to the true top, and the gap of 1.5 eV is HSE06's by our DFT code. The step from the perfect cell's highest filled level to the valence-band top is 0.22 eV, by two HSE06 runs in our DFT code on r²SCAN's structures: the perfect supercell at its one k-point, and the crystal's own cell on a k-mesh. Having only one k-point shifts that level, usually downwards through the exact exchange, and counting the step from it cancels that error.", "As the Fermi level rises through the gap, the defect's charge goes from +1 to 0. (+1/0) lies 1.01 eV above the valence-band top and 0.46 eV below the conduction-band bottom. No negative state was found to be stable in the gap (though the crossing (0/−1) lies only 0.43 eV inside the conduction band).", "Counting from the valence-band top, the study from r²SCAN's energies, in the same gap, has (+1/0) shallow, about 0.039 eV from the conduction-band bottom by a hydrogen-like model.", "At a charge of +1, it has 1 Co at 1.49 Å and 1 P at 1.57 Å. At a charge of 0, with one unpaired electron and 57% of the atoms' spin on one Co, it has 1 Co at 1.52 Å and 1 P at 1.63 Å.", "At a charge of −1, HSE06 leaves a force of 1.1 eV/Å, net of any in the perfect cell, on an atom of a localised state that misses being stable by 0.43 eV, so that state might gain up to some tenths of an eV by relaxing.", "The remaining notes are on the crystal's structure and ground state.", "At its size, the gap in r²SCAN is typically 20 to 40% too narrow, by our tests, and can be under half the real one."]}, "run_times": {"this_property": ["Our DFT code, r²SCAN single point (24 atoms, 24 k-points): 16 s on 4 vCPUs (Intel Xeon).", "Our DFT code, HSE06 single point with band energies (24 atoms, 75 k-points, bands at 6 k-points): 9.3 min on 32 vCPUs (Intel Xeon).", "Our DFT code, r²SCAN single point with band energies (24 atoms, 64 k-points, bands at 4 k-points): 47 s on 4 vCPUs (Intel Xeon).", "Our DFT code, r²SCAN DFPT Γ-point phonons, permittivity and Born charges with their ground state (24 atoms, 64 k-points, further k-points of its own for the field's response): 4.0 min on 16 vCPUs (Intel Xeon).", "pydefect, finite-size charge corrections, 14 runs: 2 to 3 s each on 4 vCPUs (AMD EPYC), summing to 29 s.", "Our DFT code, HSE06 single point of the perfect supercell for the step to the valence-band top (96 atoms, 1 k-point): 75 s on 16 vCPUs (Intel Xeon).", "Our DFT code, HSE06 single point with band edges for the step to the valence-band top (24 atoms, 75 k-points): 83 s on 16 vCPUs (Intel Xeon).", "Its runs, timed or not, include those on the perfect crystal, and the semilocal search for the defect's structures."]}}